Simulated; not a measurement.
{"formula": "NiSbF", "space_group": "Pmn2_1", "property": "relaxed structure and formation energy", "method": {"name": "r²SCAN", "program": "dft", "known_error": "On oxides and halides in our tests, it missed measured formation enthalpies by 0.07 eV per atom and volumes by 1% on average. Its competing phases and elements may have used any of our builds. Put on one zero, their energies agreed within 0.13 meV per atom in nine of ten, but about one magnetic run in fifty ended in another state."}, "notes": ["The values with spin–orbit coupling rest on a further run, with no atom moved and the spins started along c. All the others leave it out.", "The hull is built from a list of measured and predicted phases of these elements, in the same method. Most of those were relaxed by a learned potential and then loosely by DFT, which in a few left the potential's cell as it was.", "In our tests the cohesive energies of 22 transition metals missed by 0.4 eV per atom on average, and a compound carries its elements' errors in proportion.", "The states at the Fermi level are averaged over about 0.1 eV.", "Our list of phases has no other structure of this formula, so none was compared.", "Without a U, r²SCAN can turn an insulating oxide or halide with moments into a metal.", "r²SCAN can give a metal moments that are too large, or that the real one lacks, and can choose the wrong order."], "caution": "Some of these results are doubtful; see the notes after them.", "values": {"formation_energy_eV_per_atom": -0.803, "energy_above_hull_meV_per_atom": 446, "cohesive_energy_eV_per_atom": 3.5, "band_gap_eV": 0.0, "states_at_fermi_level_per_eV_per_atom": 0.22, "unenhanced_sommerfeld_coefficient_mJ_per_K2_per_mol_of_atoms": 0.51, "density_g_per_cm3": 6.53, "volume_Å3_per_atom": 16.91, "magnetic_order": "antiferromagnetic", "kind_of_order_is_decided_in_this_method": true, "net_moment_μB_per_formula_unit": 0.0, "formation_energy_with_spin_orbit_eV_per_atom": -0.802, "band_gap_with_spin_orbit_eV": 0.0, "states_at_fermi_level_with_spin_orbit_per_eV_per_atom": 0.22, "dimensions_of_bonding": 3, "is_polar": true, "nearest_neighbours_Å": {"Ni–F": 2.01, "Ni–Sb": 2.59}, "neighbours": {"Ni": "3 F (1 at 2.01 and 2 at 2.18 Å) and 3 Sb (1 at 2.59 and 2 at 2.61 Å)", "Sb": "3 Ni (1 at 2.59 and 2 at 2.61 Å) and 4 Sb at 3.08 Å", "F": "3 Ni (1 at 2.01 and 2 at 2.18 Å) [FNi₃ trigonal plane]"}, "shortest_distances_of_other_pairs_Å": {"Ni–Ni": 3.55}, "lowest_mixture_of_other_formulas": [{"formula": "NiSb", "space_group": "P6_3/mmc", "share_of_atoms": 0.533, "formation_energy_eV_per_atom": -0.255, "structure_is_from": "the Materials Project"}, {"formula": "SbF3", "space_group": "Ama2", "share_of_atoms": 0.267, "formation_energy_eV_per_atom": -2.482, "structure_is_from": "the Materials Project"}, {"formula": "NiF2", "space_group": "P4_2/mnm", "share_of_atoms": 0.2, "formation_energy_eV_per_atom": -2.256, "structure_is_from": "the Materials Project"}], "energy_above_that_mixture_meV_per_atom": 446}, "structure": {"cell": {"a": 3.547, "b": 6.05, "c": 4.73}, "sites": [["Ni", "2a", 0, 0.1865, 0], ["Sb", "2a", 0, 0.5724, 0.2392], ["F", "2a", 0, 0.946, 0.7081]], "relaxed_in": "r²SCAN", "before_relaxation": {"source": "a calculated one from the Open Quantum Materials Database", "space_group": "Pmn2_1", "cell": {"a": 3.436, "b": 5.975, "c": 4.626}, "sites": [["Ni", "2a", 0, 0.2225, 0], ["Sb", "2a", 0, 0.6246, 0.1638], ["F", "2a", 0, 0.9157, 0.7769]]}}, "notes_on_the_results": {"notes": ["DFT reaches this structure both by itself and after a learned potential has taken the relaxation's first steps. No distortion of lower symmetry was looked for, except any that an order of spins or orbitals brings, so the crystal may be unstable against one.", "The crystal's relaxation moved far from the starting structure.", "Through its 3 F, Ni shares corners with 6 Ni (Ni–F–Ni 109 to 125°). That count leaves out Sb.", "The formation energy is relative to ferromagnetic fcc Ni, rhombohedral Sb and F₂ molecules.", "It has no gap, as the valence and conduction bands overlap, by at least 0.56 eV.", "With spin–orbit coupling it has no gap, as the valence and conduction bands overlap by at least 0.59 eV. Without it there is none, as they overlap by at least 0.56 eV. The two overlaps come from different k-points, so a change in them needn't all be the coupling's."]}, "run_times": {"relaxation_and_ground_state": ["The learned potential PET-OMat, first guess at the structure, which DFT may not use (6 atoms): 10 s on 4 vCPUs (AMD EPYC).", "r²SCAN single point, 11 runs (6 atoms): from 10 s (90 k-points, spin-polarised) to 65 s (840 k-points, spin-polarised) on 4 vCPUs (AMD EPYC), summing to 4.5 min.", "r²SCAN single point, 9 runs (spin-polarised): from 11 s (12 atoms, 252 k-points, light settings) to 17 s (6 atoms, 840 k-points) on 16 vCPUs (AMD EPYC), summing to 2.0 min.", "r²SCAN relaxation, 5 runs (6 atoms, spin-polarised): from 15 s (378 k-points, 5 steps) to 46 s (360 k-points, 17 steps) on 16 vCPUs (AMD EPYC), summing to 2.4 min.", "r²SCAN relaxation (6 atoms, 160 k-points, spin-polarised, 9 steps): 35 s on 4 vCPUs (AMD EPYC).", "r²SCAN single point with band energies, 4 runs (6 atoms, 840 k-points, spin-polarised): from 19 s (bands at 21 k-points) to 39 s (bands at 963 k-points) on 16 vCPUs (AMD EPYC), summing to 2.1 min.", "r²SCAN single point with density of states (6 atoms, 192 k-points, 1,536-point k-mesh for the density of states, spin-polarised): 17 s on 16 vCPUs (AMD EPYC).", "r²SCAN+SOC single point with density of states (6 atoms, 192 k-points, 1,536-point k-mesh for the density of states): 39 s on 16 vCPUs (AMD EPYC).", "r²SCAN+SOC single point with band energies (6 atoms, 192 k-points, bands at 18 k-points): 20 s on 16 vCPUs (Intel Xeon).", "Together these used 2.4 vCPU-hours."]}}